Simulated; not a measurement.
{"formula": "NaTlGe2Cl6", "space_group": "C2/c", "property": "relaxed structure and formation energy", "method": {"name": "r²SCAN+rVV10", "program": "our DFT code"}, "notes": ["The values with spin–orbit coupling rest on a further run, with no atom moved. All the others leave it out. In our tests on six compounds, our DFT code and VASP differed by 0.01 eV per atom on average in the coupling's effect on the formation energy.", "The hull is built from a list of measured and predicted phases of these elements, in the same method. Most of those were relaxed by a learned potential and then loosely by DFT, which in a few left the potential's cell as it was.", "Without spin–orbit coupling, which lowers free atoms of Tl, Pb, Bi and Po, the cohesive energy is too high.", "A label such as Cl1 counts that element's sites, in the structure's order.", "The formation energy is relative to bcc Na, hcp Tl, diamond Ge and Cl₂ molecules.", "Our list of phases has no other structure of this formula, so none was compared.", "Without spin–orbit coupling, the gap in r²SCAN+rVV10 of a halide of Tl or Pb is typically about 10% too narrow."], "values": {"formation_energy_eV_per_atom": -1.231, "energy_above_hull_meV_per_atom": 37, "cohesive_energy_eV_per_atom": 3.18, "band_gap_eV": 3.51, "gap_is_direct": true, "least_direct_gap_eV": 3.51, "density_g_per_cm3": 3.46, "volume_Å3_per_atom": 28.07, "magnetic_order": "none", "formation_energy_with_spin_orbit_eV_per_atom": -1.211, "band_gap_with_spin_orbit_eV": 3.45, "least_direct_gap_with_spin_orbit_eV": 3.46, "dimensions_of_bonding": 3, "is_polar": false, "nearest_neighbours_Å": {"Ge–Cl": 2.33, "Na–Cl": 2.81, "Tl–Cl": 3.19}, "neighbours": {"Na": "6 Cl (2 at 2.81, 2 at 2.88 and 2 at 2.96 Å)", "Tl": "6 Cl (2 at 3.19, 2 at 3.21 and 2 at 3.28 Å) [2 more Cl at 3.84 Å]", "Ge": "3 Cl (2 at 2.33 and 1 at 2.39 Å) [GeCl₃ trigonal pyramid]", "Cl1": "1 Ge at 2.33 Å, 1 Na at 2.81 Å and 1 Tl at 3.28 Å", "Cl2": "1 Ge at 2.33 Å, 1 Na at 2.88 Å and 1 Tl at 3.19 Å", "Cl3": "1 Ge at 2.39 Å, 1 Na at 2.96 Å and 1 Tl at 3.21 Å"}, "shortest_distances_of_other_pairs_Å": {"Na–Ge": 3.93, "Tl–Ge": 3.96}, "lowest_mixture_of_other_formulas": [{"formula": "TlGeCl3", "space_group": "P2_1/m", "share_of_atoms": 0.5, "formation_energy_eV_per_atom": -1.101, "structure_is_from": "Alexandria"}, {"formula": "GeCl4", "space_group": "P2_1/c", "share_of_atoms": 0.25, "formation_energy_eV_per_atom": -1.155, "structure_is_from": "the Materials Project"}, {"formula": "NaCl", "space_group": "Fm-3m", "share_of_atoms": 0.2, "formation_energy_eV_per_atom": -2.147, "structure_is_from": "the Materials Project"}, {"formula": "Ge", "share_of_atoms": 0.05}], "energy_above_that_mixture_meV_per_atom": 37}, "structure": {"cell": {"a": 14.343, "b": 9.101, "c": 11.054, "beta": 128.9}, "sites": [["Na", "4e", 0, 0.1877, 0.25], ["Tl", "4e", 0, 0.6851, 0.25], ["Ge", "8f", 0.1989, 0.0336, 0.1471], ["Cl", "8f", 0.0874, 0.1833, 0.5592], ["Cl", "8f", 0.1173, 0.4131, 0.207], ["Cl", "8f", 0.184, 0.0452, 0.9194]], "relaxed_in": "r²SCAN+rVV10", "before_relaxation": {"source": "a calculated one from the Alexandria database", "space_group": "C2/c", "cell": {"a": 14.986, "b": 9.423, "c": 11.414, "beta": 126.72}, "sites": [["Na", "4e", 0, 0.1877, 0.25], ["Tl", "4e", 0, 0.685, 0.25], ["Ge", "8f", 0.1886, 0.0134, 0.1324], ["Cl", "8f", 0.0834, 0.1983, 0.5504], ["Cl", "8f", 0.1345, 0.4072, 0.2449], ["Cl", "8f", 0.1633, 0.0443, 0.9048]]}}, "notes_on_the_results": {"notes": ["DFT reaches this structure both by itself and after a learned potential has taken the relaxation's first steps. No distortion of lower symmetry was looked for, except any that an order of spins or orbitals brings, so the crystal may be unstable against one.", "Through its 6 Cl, Na shares edges with 2 Tl and 2 Ge, and corners with 2 Tl and 2 Ge. Through its 6 Cl, Tl shares edges with 2 Na, and corners with 2 Na and 6 Ge. Through its 3 Cl, Ge shares an edge with 1 Na, and corners with 1 Na and 3 Tl.", "No moments survive from a start with parallel spins.", "The band gap is direct, at Γ."], "on_the_method": {"known_error": "On compounds with a large volume per atom in our tests, it missed measured formation enthalpies by 0.06 eV per atom and volumes by 1.7% on average. Its competing phases and elements may have used any of our builds. Put on one zero, their energies agreed within 0.13 meV per atom in nine of ten, but about one magnetic run in fifty ended in another state."}}, "run_times": {"relaxation_and_ground_state": ["The learned potential PET-MAD, first guess at the structure, which DFT may not use (20 atoms): 20 s on 4 vCPUs (AMD EPYC).", "Our DFT code, r²SCAN+rVV10 single point, 2 runs (20 atoms, spin-polarised): 5 s (18 k-points) and 18 s (16 k-points) on 16 vCPUs.", "Our DFT code, r²SCAN+rVV10 single point (20 atoms, 16 k-points): 12 s on 4 vCPUs (Intel Xeon).", "Our DFT code, r²SCAN+rVV10 relaxation, 4 runs (20 atoms): from 8 s (16 k-points, 2 steps) to 21 s (18 k-points, 9 steps) on 16 vCPUs (Intel Xeon), summing to 54 s.", "Our DFT code, r²SCAN+rVV10 single point with band energies (20 atoms, 18 k-points, bands at 59 k-points): 7 s on 16 vCPUs (AMD EPYC).", "Our DFT code, r²SCAN+rVV10 single point with band energies (20 atoms, 18 k-points, bands at 5 k-points): 21 s on 4 vCPUs (Intel Xeon).", "Our DFT code, r²SCAN+rVV10+SOC single point with band energies (20 atoms, 16 k-points, bands at 11 k-points): 26 s on 16 vCPUs (Intel Xeon).", "Together these used 33 vCPU-minutes."]}}